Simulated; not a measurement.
{"formula": "BaAlF5", "space_group": "P2_12_12_1", "property": "Bader charges", "method": {"name": "r²SCAN, with Bader's analysis of the density", "program": "our DFT code", "known_error": "In our tests on over 100 crystals, our DFT code's and VASP's mean charges of an element differed by 0.01 e in the median, and by about 0.3 e at most, in perchlorates, where our DFT code's match a calculation with all the electrons."}, "notes": ["A Bader charge is not an oxidation state: in a salt it's usually smaller, and in an alloy it also counts how the atoms share the space.", "Our own script averages the atoms' charges, and gives any maximum of the density on a bond between two like atoms of a non-metal or metalloid to those atoms.", "The remaining notes are on the crystal's structure and ground state.", "The gap of a halide in r²SCAN is typically 25 to 35% too narrow, by our tests."], "values": {"mean_charges_e": {"Ba": 1.76, "Al": 2.64, "F": -0.88}, "mean_basin_volumes_Å3": {"Ba": 22.9, "Al": 3.0, "F": 13.6}}, "structure": {"cell": {"a": 4.873, "b": 5.625, "c": 13.695}, "sites": [["Ba", "4a", 0.2272, 0.1592, 0.3422], ["Al", "4a", 0.1787, 0.1492, 0.0841], ["F", "4a", 0.0269, 0.8444, 0.4988], ["F", "4a", 0.0495, 0.8999, 0.0197], ["F", "4a", 0.1074, 0.6492, 0.3318], ["F", "4a", 0.15, 0.0484, 0.667], ["F", "4a", 0.2008, 0.5954, 0.6483]], "relaxed_in": "r²SCAN", "starting_structure": "a measured one from the Crystallography Open Database"}, "ground_state": {"method": "r²SCAN", "program": "our DFT code", "energy_above_hull_meV_per_atom": 0, "magnetic_order": "none"}, "run_times": {"this_property": ["Our DFT code, r²SCAN single point with Bader charges (28 atoms, 100 k-points): 14 s on 16 vCPUs (AMD EPYC)."]}}